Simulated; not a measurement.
{"formula": "Ce2(CN2)NCl", "space_group": "Cmmm", "property": "refractive index and optical absorption", "method": {"name": "r²SCAN by independent particles, moved to HSE06's gap, without excitons, local fields, phonons or spin–orbit coupling", "program": "dft", "known_error": "We have no test on magnets, and in our tests on 54 other crystals with direct gaps over 1.2 eV, it missed the refractive index measured below the gap by 3% on average."}, "notes": ["Spin–orbit coupling, which is left out, splits a partly filled f shell, and may change the gap and this spectrum markedly.", "The onsets share the error of HSE06's gap. We have no test on such magnets, and in our tests on 44 magnetic insulators of 3d metals HSE06 missed the measured gap by 0.7 eV on average.", "The remaining notes are on the crystal's structure and ground state.", "r²SCAN leaves the 4f electron of trivalent Ce at the Fermi level, which can make an insulator a metal. A partly filled 4f shell has several states in r²SCAN, and a calculation can end in one that is up to 0.1 eV per atom above the lowest.", "Beside the open 4f shell of trivalent Ce, Eu or Yb, the gap in r²SCAN usually opens at the 4f levels, and was 4 to 8 times too narrow in our tests on five oxides.", "r²SCAN can choose the wrong magnetic order, or give one to a crystal that really has none."], "caution": "The crystal's structure or ground state is in some doubt; see the notes after the results.", "values": {"refractive_index_at_long_wavelengths": 2.28, "electronic_permittivity": 5.18, "refractive_index_at_589_nm": 2.84, "refractive_index_at_589_nm_by_polarisation": {"along a": 2.8, "along b": 2.94, "along c": 2.78}, "birefringence_at_long_wavelengths": 0.041, "birefringence_at_589_nm": 0.166, "abbe_number": null, "onset_of_direct_absorption_at_1_per_μm_eV": 2.16, "onset_above_band_gap_eV": 0.11, "onset_of_direct_absorption_at_10_per_μm_eV": 2.25, "direct_absorption_at_589_nm_per_μm": 0, "efficiency_of_an_ideal_solar_cell_0.5_μm_thick_by_direct_absorption_percent": 18.2}, "structure": {"cell": {"a": 9.445, "b": 13.356, "c": 3.887}, "sites": [["Ce", "4g", 0.2101, 0, 0], ["Ce", "4j", 0, 0.3649, 0.5], ["C", "4e", 0.25, 0.25, 0], ["N", "4h", 0.3438, 0, 0.5], ["N", "8p", 0.173, 0.3238, 0], ["Cl", "4j", 0, 0.1232, 0.5]], "relaxed_in": "r²SCAN", "starting_structure": "a measured one from the Crystallography Open Database"}, "ground_state": {"method": "r²SCAN", "program": "dft", "energy_above_hull_meV_per_atom": 0, "magnetic_order": "ferromagnetic", "kind_of_order_is_decided_in_this_method": false}, "notes_on_the_results": {"notes": ["Every transition is moved up by 1.77 eV, which makes the least direct gap 2.16 eV, as in HSE06. The band gap in HSE06 is 2.05 eV, and without phonons nothing is absorbed between the two.", "The transition across r²SCAN's least direct gap, at Γ, is weak: its Kane energy 2|p|²/m is 0.01 eV, as a mean over polarisations (0.00 along a, 0.04 along b and 0.00 along c). No transition at that point up to 3.0 eV higher has a mean Kane energy of 1 eV. But absorption is strong just above that gap, so the transition across the least direct gap doesn't describe the edge.", "The polarisations' onsets lie close together: their spread, from where one reaches 1 per μm to where all do, is 0.06 eV.", "Up to 9 eV, the mean ε₂, smoothed, has peaks of 5.3 at 2.4 eV, 4.1 at 6.1 eV and 4.6 at 7.3 eV.", "The mean index doesn't rise from 656 nm to 486, where it is 2.55 and 2.04, so it has no Abbe number.", "Sunlight (AM1.5G) offers 13.6 mA/cm² above the band gap of 2.05 eV, of which a film 500 nm thick on a mirror, with no reflection at its front, absorbs 11.3 by direct transitions. With only the radiative loss of a perfect absorber with that gap, a film's efficiency would be 18.2%. That is as uncertain as the absorption near the edge.", "The shift exceeds the gap that it corrects, so the strength of the absorption near the edge is uncertain. Where that absorption is strong, the index is uncertain too, even at long wavelengths. In a magnet one shift for all transitions is crude, and those within an ion's own shell, which colour many such crystals, are missing. Its magnetic order, with its orbitals, has less symmetry than the given structure, and so adds to any difference between polarisations. Domains, or warmth, would average that part out. Local fields, which are strong in a molecule or a molecular ion, would lower the index most along its bonds, and can halve the birefringence. r²SCAN misplaces the f levels of Ce, so the transitions from or to them are unreliable.", "The remaining notes are on the crystal's structure and ground state.", "The magnetic order is undecided, since an order that lay near or below parallel spins in rougher runs has no final run on this structure.", "A distortion to a lower symmetry shifts atoms by up to 0.02 Å, which is averaged out in the structure that is given."]}, "run_times": {"this_property": ["HSE06 single point with band energies (14 atoms, 48 k-points, bands at 6 k-points, spin-polarised): 26 min on 16 vCPUs (AMD EPYC).", "r²SCAN single point with independent-particle optics, 2 runs (14 atoms, 150 k-points, spin-polarised): 7.8 min (1 k-point for the optics, 66 empty bands) and 18 min (98 empty bands) on 16 vCPUs (AMD EPYC).", "Together these used 14 vCPU-hours."]}}